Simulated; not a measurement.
{"formula": "Sr2MgH6", "space_group": "P-3m1", "property": "point defect", "of": {"defect": "Na on Sr's site"}, "method": {"name": "HSE06 supercell at one k-point, with the atoms held where r²SCAN left them after a search in PBEsol, and corrected for its size", "program": "VASP 6.6.1, with our DFT code for the band gap and the permittivities, and pydefect 0.10.1 for the correction"}, "notes": ["Charges from +1 to −1 were calculated, in a supercell of 54 atoms whose images lie 9.5 Å apart. There, at one mean-value k-point, away from Γ, VASP relaxed ten defect structures with PBEsol, and then, with r²SCAN, the best at each charge that the defect held. A relaxation stops, often at its first step in the second functional, once it is predicted to gain under 4 meV more in the first or 8 meV in the second, and that gain is counted. One that runs out of steps may have up to 50 meV left. The size correction (after Kumagai and Oba) uses a static permittivity of 11.9 to 17.2 by axis.", "This Na has no valence electron left to give once the defect's charge is −1, so at +1 the further holes are on the host's atoms. Only the nearest neighbours are listed, so longer bonds may be left out.", "The remaining notes are on the crystal's structure and ground state.", "The gap in r²SCAN is typically 20 to 30% too narrow, by our tests."], "caution": "Some of these results are doubtful; see the notes after them.", "values": {"host_band_gap_eV": 3.72, "stable_charges": [1, -1], "transition_levels": [{"charges": "+1/-1", "above_valence_band_eV": 1.33, "below_conduction_band_eV": 2.39}]}, "structure": {"cell": {"a": 5.471, "c": 4.187}, "sites": [["Sr", "2d", "1/3", "2/3", 0.2636], ["Mg", "1a", 0, 0, 0], ["H", "6i", 0.1767, 0.8233, 0.7652]], "relaxed_in": "r²SCAN", "starting_structure": "a calculated one from the Materials Project"}, "ground_state": {"method": "r²SCAN", "program": "our DFT code", "energy_above_hull_meV_per_atom": 5, "magnetic_order": "none"}, "notes_on_the_results": {"notes": ["VASP then ran HSE06 on four of the defect's structures and on the perfect cell, with the atoms held. Those are the states that were stable in r²SCAN or might become so, and the hybrid hasn't tested any other charge. The valence-band top is the perfect cell's highest level, moved by r²SCAN's step from its k-point to the true top, and the gap of 3.7 eV is HSE06's by our DFT code.", "As the Fermi level rises through the gap, the defect's charge goes from +1 to −1. (+1/−1) lies 1.33 eV above the valence-band top and 2.39 eV below the conduction-band bottom. It takes more than one electron at once (negative U), and there the charge 0 lies 0.91 eV higher.", "Counting from the valence-band top, the study from r²SCAN's energies, in the same gap, has (+1/−1) at 1.28 eV.", "At a charge of −1, it has 12 H at 2.56 to 3.02 Å, where Sr had 12 H at 2.56 to 2.74 Å. At a charge of +1, it has 9 H at 2.26 to 2.90 Å, where Sr had 12 H at 2.56 to 2.74 Å (of which 3 H are now 2.83 to 2.99 Å away), and lies 0.3 Å off the site, and 3 H atoms have moved 0.8 to 1.0 Å off their sites, and two H have formed a bond of 0.80 Å.", "At a charge of +1, HSE06 leaves a force of 1.2 eV/Å, net of any in the perfect cell, on an atom, so that state might gain up to some tenths of an eV by relaxing.", "HSE06 often makes so wide a gap too narrow, by a few tenths of an eV or, in the widest, by over 2 eV, so levels may lie further from one edge or both than is given, and one just inside the true gap may be missed."], "on_the_method": {"known_error": "Only two deep acceptors' levels were checked, which were 0.06 and 0.13 eV deeper than measured."}}, "run_times": {"this_property": ["Our DFT code, r²SCAN single point (9 atoms, 150 k-points): 7 s on 4 vCPUs (Intel Xeon).", "Our DFT code, HSE06 single point with band energies (9 atoms, 60 k-points, bands at 2 k-points): 7 s on 16 vCPUs (Intel Xeon).", "Our DFT code, r²SCAN single point with band energies (9 atoms, 189 k-points, bands at 4 k-points): 6 s on 4 vCPUs (Intel Xeon).", "Our DFT code, r²SCAN DFPT Γ-point phonons, permittivity and Born charges with their ground state (9 atoms, 150 k-points, further k-points of its own for the field's response): 10 s on 16 vCPUs (AMD EPYC).", "pydefect, finite-size charge corrections, 21 runs: 2 to 3 s each on 4 vCPUs, summing to 58 s.", "Its runs, timed or not, include those on the perfect crystal, and the semilocal search for the defect's structures."]}}